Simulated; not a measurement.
{"formula": "TiTaMnRu", "space_group": "P4mm", "property": "electric field gradients and quadrupole couplings", "method": {"name": "r²SCAN", "program": "dft", "known_error": "In our tests on 74 crystals, 83 quadrupole couplings of various elements lay typically 10% from the measured ones, and within 25% four times in five, though small ones can be far off."}, "notes": ["The gradients are for atoms at rest. Vzz is the tensor's principal value of largest size. A coupling is the size of eQVzz/h, for the isotope's tabulated quadrupole moment Q (Stone, IAEA, INDC(NDS)-0833, 2021).", "Spin–orbit coupling is left out, which can move the gradients at and beside Ta. In our tests it moved some heavy elements' by next to nothing, and Bi's in Bi₂Se₃ by over half."], "caution": "Some of these results are doubtful; see the notes after them.", "structure": {"cell": {"a": 3.06, "c": 6.122}, "sites": [["Ti", "1a", 0, 0, 0], ["Ta", "1a", 0, 0, 0.481], ["Mn", "1b", 0.5, 0.5, 0.2408], ["Ru", "1b", 0.5, 0.5, 0.7456]], "relaxed_in": "r²SCAN", "starting_structure": "a calculated one from the Alexandria database"}, "values": {"sites": {"Ti": {"Vzz_1e21_V_per_m2": -0.4, "asymmetry": 0.0, "isotope": "49Ti", "quadrupole_coupling_size_MHz": 2.41, "highest_NQR_line_MHz": 0.516}, "Ta": {"Vzz_1e21_V_per_m2": 1.71, "asymmetry": 0.0, "isotope": "181Ta", "quadrupole_coupling_size_MHz": 131, "highest_NQR_line_MHz": 28.0}, "Mn": {"Vzz_1e21_V_per_m2": 0.45, "asymmetry": 0.0, "Vzz_axis": "along c", "isotope": "55Mn", "quadrupole_coupling_size_MHz": 3.62, "highest_NQR_line_MHz": 1.09}, "Ru": {"Vzz_1e21_V_per_m2": -0.56, "asymmetry": 0.0, "isotope": "101Ru", "quadrupole_coupling_size_MHz": 6.19, "highest_NQR_line_MHz": 1.86}}}, "ground_state": {"method": "r²SCAN", "program": "dft", "energy_above_hull_meV_per_atom": 41, "magnetic_order": "none"}, "notes_on_the_results": {"notes": ["By Löwdin's projections, Mn's d orbitals hold 6.01 electrons, and dxy + dx²−y² − (dxz + dyz)/2 − dz² is −0.04, with z along the axis of Vzz. These counts move charge from anions to cations, so they compare only between sites with like neighbours, and to about 0.03 electron. A positive imbalance makes Vzz more positive, but uneven p orbitals, which aren't counted, often outweigh it.", "At Ti, Ta and Ru, a coarser mesh of k-points may change the gradient by up to a quarter, or by 0.04 × 10²¹ V/m² where it is small."]}, "run_times": {"this_property": ["r²SCAN single point with electric field gradients (4 atoms, 16,848 k-points): 22 s on 16 vCPUs (AMD EPYC).", "r²SCAN single point with electric field gradients (4 atoms, 6,498 k-points): 37 s on 4 vCPUs (AMD EPYC).", "r²SCAN single point (4 atoms, 3,584 k-points): 31 s on 4 vCPUs (AMD EPYC).", "Together these used 10 vCPU-minutes."]}}